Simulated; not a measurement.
{"material": "amorphous Zr₆₀Al₂₈Hf₁₂ oxide", "family": "optical oxide films and glasses", "design": {"base": "Zr", "second": "Hf", "second_percent": 12, "third": "Al", "third_percent": 28, "fourth": null, "fourth_percent": 0}, "nominal_atomic_percent": {"Al": 9.79, "Hf": 4.2, "O": 65.03, "Zr": 20.98}, "method": "One cell of this glass, which learned potentials quenched from the melt and DFT then relaxed. One cell's values scatter about the glass's. Springs kept the hot anions from pairing. So fast a quench leaves more disorder than a real glass has, and the composition may really crystallise or unmix. VASP then calculated the cells in r²SCAN+rVV10 at one k-point, without spin. A cell counts as relaxed if no force is over 0.15 eV/Å. A learned potential proposes how the ions follow a strain or a field, and directions in which it slides are pinned. That can leave one cell's modulus a fifth too high. The moduli are Voigt's averages, an upper bound. Neighbours are counted within 1.32 times the cation's usual distance to its three nearest anions, and their means are over the cations. The mean bond length averages each kind of bond's median. The formation energy is from the elements' crystals and molecules, whose runs had their own cutoff and k-meshes, with no correction. The electrons' responses are plain r²SCAN's. The spectrum is of independent electrons on a finer mesh, with the empty bands raised by HSE06's shift. Tauc's line is fitted where α is 30,000 to 200,000 per cm, and no gap is given where it ends well below the cells' lowest transitions. The index is at 633 nm, from ε∞ in a finite field, with that spectrum's dispersion.", "check_against_measurements": {"summary": "Against measurements on dense films and bulk glasses of oxides and oxynitrides, this method's mean error, and its root-mean-square error in a change, were: density 1% low and 5% (45 cases); Young's modulus 18% low and 21% (29 cases); index 1% high and 3% (34 cases); dielectric constant κ 3% low and 37% (76 cases); Tauc gap 13% low and 23% (31 cases, and 1 with no value). Over amorphous materials of all sorts, they were 1% high and 2% for 50 bond lengths, and 1% high and 13% for 53 coordination numbers. No formation energy or thermal conductivity was compared.", "properties": {"density": {"bar": "met", "least_change_taken_as_resolved": "12%"}, "Young's modulus": {"bar": "missed, with an error in a change of 21% (23% among films), against a bar of 11% and 64% for predicting no change", "least_change_taken_as_resolved": "26%"}, "refractive index": {"bar": "missed, with an error in a change of 4.1% among films, against a bar of 3.5% and 19% for predicting no change", "least_change_taken_as_resolved": "7%"}, "dielectric constant κ": {"bar": "missed, with an error in a change of 37% (45% among films), against a bar of 15% and 90% for predicting no change", "least_change_taken_as_resolved": "57%"}, "Tauc gap": {"bar": "missed, with an error in a change of 23%, against a bar of 9% and 39% for predicting no change", "least_change_taken_as_resolved": "26%"}, "mean bond length": {"bar": "missed, with an error in a change of 2.7% among films, against a bar of 2% and 22% for predicting no change", "least_change_taken_as_resolved": "4%"}, "mean coordination number": {"bar": "missed, with an error in a change of 13% (15% among films), against a bar of 10% and 69% for predicting no change", "least_change_taken_as_resolved": "17%"}}}, "known_limit": "In the comparison with measurements, five of nine films with much La or Zr had a calculated κ of 1.6 to 1.8 times the measured one, though two of LaLuO₃ had a third too little. So a rise in κ that comes from adding either may not be real.", "atoms_in_the_cell": {"Al": 10, "Hf": 5, "O": 67, "Zr": 21}, "density_g_per_cm3": 5.691, "youngs_modulus_gpa": 150.753, "mean_coordination": 6.083, "mean_bond_length_angstrom": 2.059, "formation_energy_ev_per_atom": -3.557, "static_dielectric_constant": 18.204, "refractive_index": 2.082, "tauc_gap_ev": 5.242, "bulk_modulus_gpa": 129.06, "shear_modulus_gpa": 57.746, "electronic_dielectric_constant": 4.202, "hse06_gap_between_levels_at_gamma_ev": 5.151, "failures": [], "structure_from_the_learned_potential": {"cubic_cell_side_angstrom": 10.666, "positions_angstrom": {"Al": [[3.434, 0.768, 2.045], [5.318, 2.858, 2.957], [1.591, 8.007, 9.443], [7.333, 4.625, 1.013], [3.272, 6.072, 2.787], [9.309, 8.816, 3.957], [1.039, 6.663, 4.961], [9.555, 6.313, 1.238], [1.939, 5.601, 0.08], [6.87, 9.095, 4.992]], "Hf": [[4.619, 1.14, 5.699], [10.663, 5.746, 7.475], [6.636, 2.659, 7.76], [2.458, 3.898, 5.54], [5.171, 0.758, 10.051]], "O": [[9.523, 0.045, 0.584], [7.878, 5.93, 2.133], [6.828, 8.443, 6.696], [9.371, 8.112, 1.157], [4.597, 2.07, 1.499], [5.295, 1.129, 7.826], [8.815, 6.53, 7.613], [1.946, 5.769, 6.459], [1.24, 9.343, 10.625], [6.21, 5.084, 10.382], [8.349, 1.981, 7.046], [7.739, 8.065, 3.796], [2.854, 7.258, 10.503], [2.825, 8.161, 8.059], [1.709, 10.446, 5.114], [1.002, 2.919, 4.506], [3.943, 4.285, 6.981], [2.497, 7.708, 2.757], [10.361, 5.131, 5.547], [4.588, 6.799, 1.692], [6.602, 4.706, 7.504], [1.134, 3.525, 7.211], [8.818, 10.172, 8.797], [6.936, 0.388, 0.422], [2.846, 4.794, 1.553], [2.197, 10.179, 2.531], [1.906, 5.299, 3.892], [0.664, 6.609, 0.972], [2.941, 1.981, 6.41], [8.867, 9.392, 5.6], [1.207, 6.222, 9.037], [4.226, 3.342, 4.353], [1.643, 0.193, 8.096], [5.159, 7.027, 9.048], [6.917, 2.158, 3.171], [10.172, 2.074, 2.385], [0.155, 7.615, 6.391], [0.226, 8.779, 8.438], [0.801, 4.114, 0.281], [7.716, 8.002, 9.236], [5.296, 9.548, 9.275], [9.54, 4.11, 8.161], [0.256, 1.956, 9.349], [4.137, 10.228, 0.795], [6.088, 2.683, 5.805], [9.962, 1.206, 5.206], [5.992, 2.667, 9.746], [5.798, 4.236, 1.944], [6.422, 0.095, 5.414], [4.555, 5.921, 4.02], [8.786, 5.478, 10.459], [10.008, 4.854, 2.422], [5.323, 8.581, 4.085], [10.298, 7.203, 3.843], [8.648, 3.484, 4.767], [2.099, 1.98, 2.338], [2.316, 7.934, 5.22], [8.255, 0.026, 3.349], [3.465, 2.008, 9.848], [4.74, 6.698, 6.613], [6.482, 8.267, 1.111], [3.941, 9.824, 6.211], [4.161, 0.596, 3.764], [3.251, 4.735, 9.651], [10.554, 9.705, 3.136], [8.252, 3.11, 0.65], [7.009, 5.692, 4.612]], "Zr": [[8.356, 1.303, 1.776], [0.757, 0.865, 3.63], [1.607, 9.204, 6.691], [10.627, 10.603, 9.534], [2.188, 2.071, 8.317], [10.011, 2.975, 6.171], [4.59, 3.768, 0.179], [3.332, 9.227, 4.067], [5.436, 4.943, 5.625], [8.906, 8.572, 7.442], [3.394, 5.991, 8.016], [7.868, 1.386, 4.863], [9.822, 3.559, 10.07], [5.016, 8.599, 7.485], [0.887, 8.542, 1.802], [7.157, 6.099, 8.931], [6.149, 6.946, 2.987], [4.638, 8.226, 0.206], [7.977, 9.24, 0.124], [8.928, 5.395, 4.064], [1.097, 3.762, 2.446]]}}, "structure_relaxed_by_dft": {"cubic_cell_side_angstrom": 10.659, "positions_angstrom": {"Al": [[3.443, 0.765, 2.038], [5.315, 2.851, 2.965], [1.591, 8.004, 9.432], [7.319, 4.622, 1.015], [3.27, 6.064, 2.786], [9.281, 8.857, 3.928], [1.025, 6.661, 4.965], [9.547, 6.308, 1.235], [1.926, 5.59, 0.07], [6.882, 9.085, 4.999]], "Hf": [[4.607, 1.13, 5.707], [10.656, 5.724, 7.466], [6.638, 2.652, 7.752], [2.46, 3.907, 5.529], [5.179, 0.751, 10.032]], "O": [[9.514, 0.052, 0.583], [7.865, 5.931, 2.129], [6.826, 8.417, 6.694], [9.36, 8.108, 1.18], [4.599, 2.07, 1.505], [5.294, 1.11, 7.819], [8.813, 6.517, 7.615], [1.948, 5.772, 6.449], [1.241, 9.329, 10.619], [6.198, 5.075, 10.376], [8.348, 1.969, 7.026], [7.74, 8.034, 3.808], [2.848, 7.242, 10.493], [2.826, 8.16, 8.052], [1.715, 10.457, 5.107], [1.006, 2.918, 4.502], [3.937, 4.282, 6.984], [2.515, 7.704, 2.748], [10.368, 5.143, 5.529], [4.592, 6.767, 1.679], [6.6, 4.691, 7.507], [1.126, 3.553, 7.201], [8.819, 10.175, 8.777], [6.933, 0.386, 0.418], [2.838, 4.794, 1.545], [2.209, 10.172, 2.52], [1.898, 5.306, 3.88], [0.662, 6.601, 0.971], [2.939, 1.995, 6.41], [8.838, 9.402, 5.59], [1.198, 6.224, 9.029], [4.22, 3.351, 4.349], [1.642, 0.216, 8.079], [5.151, 7.017, 9.039], [6.905, 2.127, 3.18], [10.167, 2.08, 2.373], [0.145, 7.613, 6.398], [0.237, 8.785, 8.436], [0.793, 4.111, 0.277], [7.727, 7.991, 9.239], [5.305, 9.526, 9.274], [9.527, 4.097, 8.166], [0.268, 1.964, 9.348], [4.139, 10.226, 0.786], [6.079, 2.676, 5.808], [9.953, 1.197, 5.178], [5.997, 2.66, 9.73], [5.8, 4.227, 1.956], [6.41, 0.087, 5.425], [4.539, 5.923, 4.029], [8.776, 5.466, 10.455], [9.997, 4.861, 2.423], [5.325, 8.58, 4.09], [10.287, 7.216, 3.841], [8.645, 3.491, 4.76], [2.107, 1.984, 2.332], [2.296, 7.937, 5.215], [8.245, 10.641, 3.347], [3.478, 2.014, 9.85], [4.745, 6.694, 6.608], [6.477, 8.267, 1.127], [3.922, 9.816, 6.206], [4.165, 0.595, 3.761], [3.228, 4.716, 9.635], [10.562, 9.707, 3.129], [8.228, 3.104, 0.668], [6.999, 5.675, 4.61]], "Zr": [[8.344, 1.299, 1.781], [0.775, 0.869, 3.623], [1.605, 9.213, 6.687], [10.628, 10.602, 9.53], [2.188, 2.103, 8.318], [10.009, 2.969, 6.142], [4.584, 3.762, 0.182], [3.335, 9.218, 4.064], [5.437, 4.941, 5.622], [8.906, 8.565, 7.436], [3.389, 5.986, 8.011], [7.859, 1.373, 4.872], [9.798, 3.54, 10.072], [5.012, 8.59, 7.476], [0.891, 8.531, 1.806], [7.153, 6.092, 8.92], [6.138, 6.939, 2.989], [4.629, 8.211, 0.211], [7.973, 9.23, 0.133], [8.926, 5.426, 4.057], [1.095, 3.759, 2.434]]}}, "run_times": ["melt and quench on the learned potential PET-MAD-S 1.6 (with VASP's single points, to correct its pressure), 6 runs (100 to 103 atoms): 2,697 to 6,502 s each on 4 vCPUs (AMD EPYC, Intel Xeon).", "r²SCAN+rVV10 relaxation in VASP, 6 runs (100 to 103 atoms): 273 to 1,243 s each on 16 vCPUs (AMD EPYC, Intel Xeon).", "r²SCAN response to a field in VASP, 4 runs (100 to 103 atoms): 989 to 1,788 s each on 16 vCPUs (AMD EPYC, Intel Xeon).", "r²SCAN+rVV10 force constants in VASP, 4 runs (100 to 103 atoms): 496 to 670 s each on 16 vCPUs (AMD EPYC).", "r²SCAN+rVV10 elastic constants in VASP, 6 runs (100 to 103 atoms): 815 to 1,035 s each on 16 vCPUs (AMD EPYC, Intel Xeon).", "HSE06 levels in VASP, 4 runs (100 to 103 atoms): 262 to 296 s each on 16 vCPUs (AMD EPYC).", "r²SCAN optical spectrum in VASP, 4 runs (100 to 103 atoms): 618 to 852 s each on 16 vCPUs (AMD EPYC, Intel Xeon)."]}